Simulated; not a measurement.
{"formula": "KNaAl2O(AsO4)2", "space_group": "Pnma", "property": "electric field gradients and quadrupole couplings", "method": {"name": "r²SCAN", "program": "dft", "known_error": "In our tests on 74 crystals, 83 quadrupole couplings of various elements lay typically 10% from the measured ones, and within 25% four times in five, though small ones can be far off."}, "notes": ["The gradients are for atoms at rest. Vzz is the tensor's principal value of largest size. A coupling is the size of eQVzz/h, for the isotope's tabulated quadrupole moment Q (Stone, IAEA, INDC(NDS)-0833, 2021). A site's number counts its element's sites in the structure's order.", "The remaining notes are on the crystal's structure and ground state.", "The gap in r²SCAN is typically 20 to 30% too narrow, by our tests."], "structure": {"cell": {"a": 8.256, "b": 5.515, "c": 16.95}, "sites": [["K", "4c", 0.0497, 0.25, 0.231], ["Na", "4c", 0.0797, 0.25, 0.6337], ["Al", "4a", 0, 0, 0], ["Al", "4c", 0.2187, 0.25, 0.4399], ["As", "4c", 0.1908, 0.25, 0.8516], ["As", "4c", 0.3306, 0.25, 0.0591], ["O", "4c", 0.0146, 0.25, 0.4824], ["O", "4c", 0.0424, 0.25, 0.924], ["O", "4c", 0.0996, 0.25, 0.7656], ["O", "4c", 0.3345, 0.25, 0.1559], ["O", "4c", 0.4425, 0.25, 0.4359], ["O", "8d", 0.188, 0.5037, 0.3666], ["O", "8d", 0.2282, -0.0012, 0.0258]], "relaxed_in": "r²SCAN", "starting_structure": "a measured one from the Crystallography Open Database"}, "values": {"sites": {"K": {"Vzz_1e21_V_per_m2": -2.93, "asymmetry": 0.14, "isotope": "39K", "quadrupole_coupling_size_MHz": 4.27, "highest_NQR_line_MHz": 2.14}, "Na": {"Vzz_1e21_V_per_m2": -1.22, "asymmetry": 0.28, "isotope": "23Na", "quadrupole_coupling_size_MHz": 3.07, "highest_NQR_line_MHz": 1.56}, "Al1": {"Vzz_1e21_V_per_m2": -3.63, "asymmetry": 0.19, "isotope": "27Al", "quadrupole_coupling_size_MHz": 12.9, "highest_NQR_line_MHz": 3.83}, "Al2": {"Vzz_1e21_V_per_m2": -2.67, "asymmetry": 0.39, "isotope": "27Al", "quadrupole_coupling_size_MHz": 9.46, "highest_NQR_line_MHz": 2.76}, "As1": {"Vzz_1e21_V_per_m2": -10.3, "asymmetry": 0.69, "Vzz_axis": "towards a neighbouring O", "isotope": "75As", "quadrupole_coupling_size_MHz": 77.8, "highest_NQR_line_MHz": 41.8}, "As2": {"Vzz_1e21_V_per_m2": -8.27, "asymmetry": 0.56, "Vzz_axis": "towards a neighbouring O", "isotope": "75As", "quadrupole_coupling_size_MHz": 62.2, "highest_NQR_line_MHz": 32.7}, "O1": {"Vzz_1e21_V_per_m2": 13.4, "asymmetry": 0.37, "isotope": "17O", "quadrupole_coupling_size_MHz": 8.31, "highest_NQR_line_MHz": 2.43}, "O2": {"Vzz_1e21_V_per_m2": 12.4, "asymmetry": 0.43, "isotope": "17O", "quadrupole_coupling_size_MHz": 7.69, "highest_NQR_line_MHz": 2.23}, "O3": {"Vzz_1e21_V_per_m2": 13.8, "asymmetry": 0.02, "isotope": "17O", "quadrupole_coupling_size_MHz": 8.56, "highest_NQR_line_MHz": 2.57}, "O4": {"Vzz_1e21_V_per_m2": 13.2, "asymmetry": 0.13, "isotope": "17O", "quadrupole_coupling_size_MHz": 8.18, "highest_NQR_line_MHz": 2.44}, "O5": {"Vzz_1e21_V_per_m2": -2.41, "asymmetry": 0.61, "isotope": "17O", "quadrupole_coupling_size_MHz": 1.49, "highest_NQR_line_MHz": 0.421}, "O6": {"Vzz_1e21_V_per_m2": 13.3, "asymmetry": 0.29, "isotope": "17O", "quadrupole_coupling_size_MHz": 8.24, "highest_NQR_line_MHz": 2.43}, "O7": {"Vzz_1e21_V_per_m2": 12.5, "asymmetry": 0.36, "isotope": "17O", "quadrupole_coupling_size_MHz": 7.71, "highest_NQR_line_MHz": 2.26}}}, "ground_state": {"method": "r²SCAN", "program": "dft", "energy_above_hull_meV_per_atom": 9, "magnetic_order": "none"}, "notes_on_the_results": {"notes": ["By Löwdin's projections, As1's p orbital along the axis of Vzz holds 0.67 electrons, and the two across it 0.67 each on average; As2's p orbital along the axis of Vzz holds 0.66 electrons, and the two across it 0.68 each on average. These counts move charge from anions to cations, so they compare only between sites with like neighbours, and to about 0.03 electron. In our tests an imbalance of under 0.2 electron followed the gradient poorly."]}, "run_times": {"this_property": ["r²SCAN single point with electric field gradients (60 atoms, 60 k-points): 28 s on 16 vCPUs (AMD EPYC).", "r²SCAN single point (60 atoms, 60 k-points): 35 s on 16 vCPUs (AMD EPYC).", "Together these used 17 vCPU-minutes."]}}